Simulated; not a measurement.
{"formula": "LiAgSc2Se4", "space_group": "P2/m", "property": "relaxed structure and formation energy", "method": {"name": "r²SCAN", "program": "dft", "known_error": "On compounds other than oxides and halides in our tests, it missed measured formation enthalpies by 0.06 eV per atom and volumes by 1.6% on average. Its competing phases and elements may have used any of our builds. Put on one zero, their energies agreed within 0.13 meV per atom in nine of ten, but about one magnetic run in fifty ended in another state."}, "notes": ["A learned potential took the relaxation's first steps, and DFT finished it. No distortion of lower symmetry was looked for, except any that an order of spins or orbitals brings, so the crystal may be unstable against one.", "The hull is built from a list of measured and predicted phases of these elements, in the same method. Most of those were relaxed by a learned potential and then loosely by DFT, which in a few left the potential's cell as it was.", "In our tests the cohesive energies of 22 transition metals missed by 0.4 eV per atom on average, and a compound carries its elements' errors in proportion.", "A label such as Sc1 counts that element's sites, in the structure's order.", "The formation energy is relative to bcc Li, fcc Ag, hcp Sc (ferromagnetic in r²SCAN, unlike the real metal; the moments lower that metal by about 40 meV per Sc atom) and trigonal Se.", "Our list of phases has no other structure of this formula, so none was compared.", "r²SCAN puts Cu's and Ag's filled d levels too high, so such a compound's gap is typically 0.6 to 1.1 eV too narrow, and can close."], "structure": {"cell": {"a": 6.751, "b": 3.902, "c": 6.903, "beta": 109.06}, "sites": [["Li", "1a", 0, 0, 0], ["Ag", "1e", 0.5, 0.5, 0], ["Sc", "1f", 0, 0.5, 0.5], ["Sc", "1g", 0.5, 0, 0.5], ["Se", "2m", 0.242, 0, 0.7331], ["Se", "2n", 0.2525, 0.5, 0.2651]], "relaxed_in": "r²SCAN", "before_relaxation": {"source": "a calculated one from the Alexandria database", "space_group": "P2/m", "cell": {"a": 6.764, "b": 3.917, "c": 6.933, "beta": 109.11}, "sites": [["Li", "1a", 0, 0, 0], ["Ag", "1e", 0.5, 0.5, 0], ["Sc", "1f", 0, 0.5, 0.5], ["Sc", "1g", 0.5, 0, 0.5], ["Se", "2m", 0.2421, 0, 0.7337], ["Se", "2n", 0.2515, 0.5, 0.2643]]}}, "values": {"formation_energy_eV_per_atom": -1.534, "energy_above_hull_meV_per_atom": 21, "cohesive_energy_eV_per_atom": 4.36, "band_gap_eV": 1.24, "gap_is_direct": false, "least_direct_gap_eV": 1.51, "density_g_per_cm3": 5.03, "volume_Å3_per_atom": 21.48, "magnetic_order": "none", "dimensions_of_bonding": 3, "is_polar": false, "nearest_neighbours_Å": {"Sc–Se": 2.71, "Li–Se": 2.83, "Ag–Se": 2.85}, "neighbours": {"Li": "6 Se at 2.83 Å [LiSe₆ octahedron, angles 86 to 94°]", "Ag": "6 Se at 2.85 Å [AgSe₆ octahedron, angles 86 to 94°]", "Sc1": "6 Se at 2.71 Å [ScSe₆ octahedron]", "Sc2": "6 Se at 2.73 Å [ScSe₆ octahedron]", "Se1": "3 Sc (2 at 2.71 and 1 at 2.73 Å), 1 Li at 2.83 Å and 2 Ag at 2.85 Å", "Se2": "3 Sc (1 at 2.71 and 2 at 2.73 Å), 2 Li at 2.83 Å and 1 Ag at 2.85 Å"}, "shortest_distances_of_other_pairs_Å": {"Li–Ag": 3.9, "Sc–Sc": 3.9, "Li–Li": 3.9, "Ag–Ag": 3.9, "Li–Sc": 3.96, "Ag–Sc": 3.96}, "lowest_mixture_of_other_formulas": [{"formula": "AgScSe2", "space_group": "P-3m1", "share_of_atoms": 0.5, "formation_energy_eV_per_atom": -1.281, "structure_is_from": "the Materials Project"}, {"formula": "LiScSe2", "space_group": "R-3m", "share_of_atoms": 0.5, "formation_energy_eV_per_atom": -1.831, "structure_is_by_analogy": true}], "energy_above_that_mixture_meV_per_atom": 21}, "notes_on_the_results": {"notes": ["Through its 6 Se, Li shares edges with 2 Li, 4 Ag and 6 Sc, and corners with 6 Sc. Through its 6 Se, Ag shares edges with 4 Li, 2 Ag and 6 Sc, and corners with 6 Sc. Through its 6 Se, Sc1 shares edges with 4 Li, 2 Ag and 6 Sc, and corners with 6 Ag. Through its 6 Se, Sc2 shares edges with 2 Li, 4 Ag and 6 Sc, and corners with 6 Li.", "No moments survive from a start with parallel spins.", "The band gap is indirect, from the zone-boundary point k = (0, 0, 0.5) to the zone-boundary point k = (0.5, 0.5, −0.5). The least direct gap lies at the zone-boundary point k = (0, 0, 0.5). Here k is in the reciprocal axes of the conventional cell."]}, "run_times": {"relaxation_and_ground_state": ["The learned potential PET-MAD, first guess at the structure, which DFT may not use (8 atoms): 10 s on 4 vCPUs (AMD EPYC).", "r²SCAN single point, 2 runs (8 atoms): 8 s (240 k-points) and 9 s (54 k-points, spin-polarised) on 4 vCPUs (AMD EPYC).", "r²SCAN relaxation (8 atoms, 54 k-points, 5 steps): 6 s on 4 vCPUs (AMD EPYC).", "r²SCAN single point with band energies, 4 runs (8 atoms, 54 k-points): from 4 s (bands at 10 k-points) to 11 s (bands at 30 k-points) on 4 vCPUs, summing to 29 s.", "Together these used 4.1 vCPU-minutes."]}}